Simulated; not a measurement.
{"formula": "C6H13ClN2", "space_group": "Cmc2_1", "property": "effective masses", "method": {"name": "r²SCAN+rVV10 without spin–orbit coupling or phonons, as the bare bands' conductivity masses, averaged over each edge's carriers at 300 K", "program": "The DFT code and BoltzTraP2 26.3.1"}, "notes": ["A carrier's mass is the harmonic mean over directions.", "The distance to the next band is the least at one k-point, among the states within 0.1 eV of the edge.", "Values are capped at 50 mₑ. A heavier mass is only rough, and the interpolation's noise can make it far too light.", "Coordinates of k are in the reciprocal axes of the conventional cell.", "The remaining notes are on the crystal's structure and ground state.", "In a crystal of molecules, the gap in r²SCAN+rVV10 was typically 35 to 45% narrower than by G₀W₀ in our tests."], "caution": "Some of these results are doubtful; see the notes after them.", "values": {"electron_mass_mₑ": 1.4, "electron_masses_by_direction_mₑ": {"along a": 1.1, "along c": 1.6, "along b": 1.8}, "electron_density_of_states_mass_mₑ": 2.2, "effective_density_of_conduction_states_at_300_K_per_cm3": 8.4e+19, "conduction_bottom_at": "near k = (0, 0.44, 0)", "distance_to_the_next_conduction_band_eV": 0.18, "hole_mass_mₑ": 19, "hole_masses_by_direction_mₑ": {"along c": 9.1, "along a": 24, "along b": "over 50"}, "hole_density_of_states_mass_mₑ": 18, "effective_density_of_valence_states_at_300_K_per_cm3": 1.8e+21, "valence_top_at": "near k = (0, 0.44, 0)", "distance_to_the_next_valence_band_eV": 0.0}, "structure": {"cell": {"a": 7.064, "b": 10.1, "c": 9.806}, "sites": [["C", "4a", 0, 0.0377, 0], ["C", "4a", 0, 0.1675, 0.0832], ["C", "8b", 0.1682, 0.1409, 0.8168], ["C", "8b", 0.174, 0.2724, 0.897], ["H", "4a", 0, 0.3716, 0.0341], ["H", "8b", 0.1265, 0.0189, 0.5252], ["H", "8b", 0.1267, 0.1765, 0.1456], ["H", "8b", 0.172, 0.3591, 0.8307], ["H", "8b", 0.1627, 0.1607, 0.7075], ["H", "8b", 0.205, 0.2242, 0.4659], ["H", "8b", 0.2053, 0.4172, 0.3387], ["N", "4a", 0, 0.0634, 0.8527], ["N", "4a", 0, 0.2793, 0.9837], ["Cl", "4a", 0, 0.4392, 0.5964]], "relaxed_in": "r²SCAN+rVV10", "starting_structure": "a measured one from the Crystallography Open Database"}, "ground_state": {"method": "r²SCAN+rVV10", "program": "dft", "energy_above_hull_meV_per_atom": 156, "magnetic_order": "none"}, "notes_on_the_results": {"notes": ["Holes, whose edge lies at a point near k = (0, 0.44, 0): 9.06 mₑ along c, 24.4 along a and 96 along b, with a harmonic mean of 18.5. Their density-of-states mass, with all bands and valleys, is 17.5 mₑ. At the edge's own wavevector, the next band lies 0.19 eV lower. Among the states within 0.1 eV of the edge, that vertical distance falls to zero.", "The remaining notes are on the crystal's structure and ground state.", "Its volume ends 8% smaller than in the measured structure from which it began. The calculation leaves out thermal and zero-point expansion."], "on_the_method": {"known_error": "We have no test on crystals of molecules or on bands as narrow as its holes', whose masses depend strongly on the functional, and whose real carriers often hop as small polarons."}}, "run_times": {"this_property": ["r²SCAN+rVV10 single point with band energies, 7 runs (44 atoms, 32 k-points): from 6 s (bands at 2 k-points) to 37 s (bands at 320 k-points) on 16 vCPUs, summing to 2.5 min.", "BoltzTraP2, band interpolation and Boltzmann transport (44 atoms, 4 bands, 454 irreducible k-points): 12 s on 4 vCPUs (AMD EPYC).", "Together these used 41 vCPU-minutes."]}}